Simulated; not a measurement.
{"formula": "YTiSb", "space_group": "P4/nmm", "property": "Mössbauer parameters", "of": {"nucleus": "121Sb"}, "method": {"name": "r²SCAN", "program": "dft", "known_error": "In our tests its isomer shifts missed 16 measured ones by 0.5 mm/s on average, and its quadrupole couplings missed 83 measured ones of various elements, three of them Sb's, by 10% in the median."}, "notes": ["The parameters are for atoms at rest. Velocities are for the γ ray of 37.13 keV. The coupling is eQVzz, for the ground level's tabulated quadrupole moment Q of −543 mb (Stone, IAEA, INDC(NDS)-0833, 2021).", "The hyperfine field rests on the calculated magnetic order, leaves out its orbital and dipolar parts, and isn't given as a value. At Sb in Pd₂MnSb it was 15% too large (Phys. Rev. C 13, OSTI 7362589).", "The isomer shift is against InSb, from the density at the nucleus by a straight line that is fitted to the measured shifts of 16 sites. In our tests that line put InSb itself at +0.47 mm/s, and not at zero. How well it ranks similar crystals hasn't been tested.", "Spin–orbit coupling is left out, which can move the gradients at and beside Sb. In our tests it moved some heavy elements' by next to nothing, and Bi's in Bi₂Se₃ by over half.", "The gradients are those of the magnetic state, whose order, uneven filling of the orbitals or slight distortion can give a site a gradient or an asymmetry that the structure's symmetry forbids.", "A range runs over a site's atoms, which the magnetic state makes differ.", "The remaining notes are on the crystal's structure and ground state.", "r²SCAN can give a metal moments that are too large, or that the real one lacks, and can choose the wrong order."], "caution": "The crystal's structure or ground state is in some doubt; see the notes after the results.", "values": {"sites": {"Sb": {"isomer_shift_mm_per_s": {"from": 2.16, "to": 2.18}, "quadrupole_coupling_mm_per_s": {"from": -1.27, "to": -1.1}, "Vzz_1e21_V_per_m2": {"from": 2.5, "to": 2.89}, "asymmetry": {"from": 0.04, "to": 0.42}, "Vzz_axis": "along c (towards a neighbouring Y)", "contact_hyperfine_field_T": null}}}, "structure": {"origin_choice": 2, "cell": {"a": 4.192, "c": 8}, "sites": [["Y", "2c", 0.25, 0.25, 0.3534], ["Ti", "2a", 0.75, 0.25, 0], ["Sb", "2c", 0.25, 0.25, 0.751]], "relaxed_in": "r²SCAN", "starting_structure": "a calculated one from the Alexandria database"}, "ground_state": {"method": "r²SCAN", "program": "dft", "energy_above_hull_meV_per_atom": 52, "magnetic_order": "antiferromagnetic"}, "notes_on_the_results": {"notes": ["At Sb the calculation gives a contact hyperfine field of size 0.0 to 9.0 T.", "By Löwdin's projections, Sb's valence shell holds 1.47 s and 3.92 p electrons, of which the p orbital along the axis of Vzz holds 1.31 electrons, and the two across it 1.30 each on average. These counts move charge from anions to cations, so they compare only between sites with like neighbours, and to about 0.03 electron. In our tests an imbalance of under 0.2 electron followed the gradient poorly. In a few test crystals an s electron was worth about −19 mm/s of shift, and a p electron +1.", "The remaining notes are on the crystal's structure and ground state.", "In its magnetic order, a distortion shifts atoms by up to 0.03 Å, which is averaged out in the structure that is given."]}, "run_times": {"this_property": ["r²SCAN single point with electric field gradients, 2 runs (24 atoms, spin-polarised): 65 s (180 k-points) and 1.9 min (320 k-points) on 16 vCPUs (AMD EPYC).", "r²SCAN single point (24 atoms, 216 k-points, spin-polarised): 1.7 min on 16 vCPUs (AMD EPYC).", "Together these used 75 vCPU-minutes."]}}